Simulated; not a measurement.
{"formula": "YNi", "space_group": "Pnma", "property": "relaxed structure and formation energy", "method": {"name": "r²SCAN", "program": "dft", "known_error": "On alloys and other crystals with few anions or none in our tests, it missed measured formation enthalpies by 0.05 eV per atom and volumes by 1.5% on average."}, "notes": ["A learned potential took the relaxation's first steps, and DFT finished it. No distortion of lower symmetry was looked for, except any that an order of spins or orbitals brings, so the crystal may be unstable against one.", "The hull is built from a list of measured and predicted phases of these elements, in the same method. Most of those were relaxed by a learned potential and then loosely by DFT, which in a few left the potential's cell as it was.", "In our tests the cohesive energies of 22 transition metals missed by 0.4 eV per atom on average, and a compound carries its elements' errors in proportion.", "The states at the Fermi level are averaged over about 0.1 eV.", "The relaxed crystal is itself among the listed phases, one from the Materials Project."], "values": {"formation_energy_eV_per_atom": -0.374, "energy_above_hull_meV_per_atom": 0, "cohesive_energy_eV_per_atom": 4.76, "band_gap_eV": 0.0, "states_at_fermi_level_per_eV_per_atom": 0.7, "unenhanced_sommerfeld_coefficient_mJ_per_K2_per_mol_of_atoms": 1.65, "density_g_per_cm3": 6.1, "volume_Å3_per_atom": 20.08, "magnetic_order": "none", "dimensions_of_bonding": 3, "is_polar": false, "nearest_neighbours_Å": {"Ni–Ni": 2.47, "Y–Ni": 2.87}, "neighbours": {"Y": "7 Ni at 2.87 to 3.01 Å and 6 Y (4 at 3.56 and 2 at 3.60 Å)", "Ni": "2 Ni at 2.47 Å (111° apart) and 7 Y at 2.87 to 3.01 Å"}, "lowest_mixture_of_other_formulas": [{"formula": "Y5Ni6", "space_group": "Cmmm", "share_of_atoms": 0.688, "formation_energy_eV_per_atom": -0.367, "structure_is_from": "Alexandria"}, {"formula": "Y3Ni2", "space_group": "P4_12_12", "share_of_atoms": 0.312, "formation_energy_eV_per_atom": -0.305, "structure_is_from": "the Materials Project"}], "energy_above_that_mixture_meV_per_atom": -27}, "measured": ["Measured at an unlisted temperature: a = 7.156 Å, b = 4.124 Å and c = 5.515 Å (Klepp and Parthé, Acta Crystallographica B 36, 3093, 1980; COD 2106095). The relaxed volume is 1.3% smaller. In the measured cell, the relaxed fractional coordinates put every atom within 0.03 Å of its measured place.", "The measured melting point is 1343 K, by thermal analysis (Beaudry, thesis, 1959).", "Measured: volume 20.34 Å³/atom (diffraction)."], "structure": {"cell": {"a": 7.187, "b": 4.074, "c": 5.488}, "sites": [["Y", "4c", 0.1803, 0.25, 0.1321], ["Ni", "4c", 0.0348, 0.25, 0.6183]], "relaxed_in": "r²SCAN", "before_relaxation": {"source": "a measured one from the Crystallography Open Database", "space_group": "Pnma", "cell": {"a": 7.156, "b": 4.124, "c": 5.515}, "sites": [["Y", "4c", 0.1798, 0.25, 0.1325], ["Ni", "4c", 0.0357, 0.25, 0.6233]]}}, "notes_on_the_results": {"notes": ["The formation energy is relative to hcp Y (ferromagnetic in r²SCAN, unlike the real metal; the moments lower it by about 40 meV per atom) and ferromagnetic fcc Ni.", "Another structure of this formula, one built by analogy with a form of TbNi, in space group Cmcm, lies 5 meV per atom above the crystal, which counts as a tie, and has nearly the same volume.", "No lower state came from starting with parallel or opposed spins."]}, "run_times": {"relaxation_and_ground_state": ["r²SCAN single point, 12 runs: from 6 s (8 atoms, 200 k-points, light settings) to 2.0 min (16 atoms, 5×5×5 k-mesh, spin-polarised, light settings) on 4 vCPUs, summing to 10 min.", "r²SCAN relaxation (8 atoms, 240 k-points, 7 steps): 21 s on 16 vCPUs (AMD EPYC).", "r²SCAN single point with band energies (8 atoms, 280 k-points, bands at 250 k-points): 9 s on 16 vCPUs (AMD EPYC).", "Together these used 49 vCPU-minutes."]}}